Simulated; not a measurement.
{"formula": "Mg2Co3P", "space_group": "R-3m", "property": "electric field gradients and quadrupole couplings", "method": {"name": "r²SCAN", "program": "dft", "known_error": "In our tests on 74 crystals, none a known magnet or with a U, 83 quadrupole couplings lay typically 10% from the measured ones, but small ones can be far off, and in four salts with nearly degenerate d orbitals Fe's Mössbauer splittings were mostly 1.6 to 3 times too large."}, "notes": ["The gradients are for atoms at rest. Vzz is the tensor's principal value of largest size. A coupling is the size of eQVzz/h, for the isotope's tabulated quadrupole moment Q (Stone, IAEA, INDC(NDS)-0833, 2021).", "The gradients are those of the magnetic state, whose order, uneven filling of the orbitals or slight distortion can give a site a gradient or an asymmetry that the structure's symmetry forbids. Where it makes a site's atoms differ, the largest is given. An NQR line leaves out the hyperfine field of that order, which would split it.", "The remaining notes are on the crystal's structure and ground state.", "r²SCAN puts the magnetic metals Cr, Fe and Co too low in energy beside many of their compounds, so one that has been made can seem unstable, most of all where that element is among its competing phases.", "r²SCAN can give a metal moments that are too large, or that the real one lacks, and can choose the wrong order."], "caution": "Some of these results are doubtful; see the notes after them.", "values": {"sites": {"Mg": {"Vzz_1e21_V_per_m2": -1.37, "asymmetry": 0.0, "isotope": "25Mg", "quadrupole_coupling_size_MHz": 6.58, "highest_NQR_line_MHz": 1.97}, "Co": {"Vzz_1e21_V_per_m2": -3.42, "asymmetry": 0.24, "Vzz_axis": "at 35° to its shortest bond (to P)", "isotope": "59Co", "quadrupole_coupling_size_MHz": 34.7, "highest_NQR_line_MHz": 7.39}, "P": {"Vzz_1e21_V_per_m2": -3.16, "asymmetry": 0.0}}}, "structure": {"cell": {"a": 4.912, "c": 10.821}, "sites": [["Mg", "6c", 0, 0, 0.3758], ["Co", "9d", 0.5, 0, 0.5], ["P", "3a", 0, 0, 0]], "relaxed_in": "r²SCAN", "starting_structure": "a calculated one from the Alexandria database"}, "ground_state": {"method": "r²SCAN", "program": "dft", "energy_above_hull_meV_per_atom": 89, "magnetic_order": "ferromagnetic"}, "notes_on_the_results": {"notes": ["By Löwdin's projections, Co's d orbitals hold 8.05 electrons, and dxy + dx²−y² − (dxz + dyz)/2 − dz² is +0.13, with z along the axis of Vzz. These counts move charge from anions to cations, so they compare only between sites with like neighbours, and to about 0.03 electron. A positive imbalance makes Vzz more positive, but uneven p orbitals, which aren't counted, often outweigh it.", "At Mg and P, a coarser mesh of k-points may change the gradient by up to a quarter, or by 0.04 × 10²¹ V/m² where it is small."]}, "run_times": {"this_property": ["r²SCAN single point with electric field gradients, 2 runs (6 atoms, spin-polarised): 28 s (2,646 k-points) and 63 s (18×18×18 k-mesh) on 16 vCPUs (AMD EPYC).", "r²SCAN single point (6 atoms, 1,400 k-points, spin-polarised): 69 s on 4 vCPUs (AMD EPYC).", "Together these used 29 vCPU-minutes."]}}